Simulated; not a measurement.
{"formula": "Ca2YAgSe4", "space_group": "P2/m", "property": "refractive index and optical absorption", "method": {"name": "r²SCAN+rVV10 by independent particles, moved to HSE06's gap, without excitons, local fields, phonons or spin–orbit coupling", "program": "dft", "known_error": "In our tests on 54 crystals with direct gaps over 1.2 eV, it missed the refractive index measured below the gap by 3% on average, while Abbe numbers were about a quarter too high, and absorption near the edge was often only half the measured."}, "notes": ["The onsets share the error of HSE06's gap. In our tests on 80 compounds of Cu or Ag, HSE06 missed the measured gap by 0.35 eV on average, and was usually too narrow.", "Coordinates of k are in the reciprocal axes of the conventional cell.", "The remaining notes are on the crystal's structure and ground state.", "r²SCAN+rVV10 puts Cu's and Ag's filled d levels too high, so such a compound's gap is typically 0.6 to 1.1 eV too narrow, and can close."], "caution": "Some of these results are doubtful; see the notes after them.", "values": {"refractive_index_at_long_wavelengths": 2.48, "electronic_permittivity": 6.13, "refractive_index_at_589_nm": 2.65, "refractive_index_at_589_nm_by_polarisation": {"at 51° from a": 2.62, "along b": 2.65, "at 32° from c": 2.68}, "birefringence_at_long_wavelengths": 0.045, "birefringence_at_589_nm": 0.06, "abbe_number": null, "onset_of_direct_absorption_at_1_per_μm_eV": 2.85, "onset_above_band_gap_eV": 1.23, "onset_of_direct_absorption_at_10_per_μm_eV": 3.44, "direct_absorption_at_589_nm_per_μm": 0.063, "efficiency_of_an_ideal_solar_cell_0.5_μm_thick_by_direct_absorption_percent": 5.1}, "structure": {"cell": {"a": 7.12, "b": 4.143, "c": 7.123, "beta": 109.55}, "sites": [["Ag", "1a", 0, 0, 0], ["Ca", "1e", 0.5, 0.5, 0], ["Ca", "1g", 0.5, 0, 0.5], ["Y", "1f", 0, 0.5, 0.5], ["Se", "2m", 0.2449, 0, 0.7426], ["Se", "2n", 0.243, 0.5, 0.2522]], "relaxed_in": "r²SCAN+rVV10", "starting_structure": "a calculated one from the Alexandria database"}, "ground_state": {"method": "r²SCAN+rVV10", "program": "dft", "energy_above_hull_meV_per_atom": 49, "magnetic_order": "none"}, "notes_on_the_results": {"notes": ["Every transition is moved up by 0.57 eV, which makes the least direct gap 2.10 eV, as in HSE06. The band gap in HSE06 is 1.61 eV, and without phonons nothing is absorbed between the two.", "The transition across r²SCAN+rVV10's least direct gap, at a point near k = (0.07, 0, −0.2), is weak: its Kane energy 2|p|²/m is 0.01 eV, as a mean over polarisations. The first transition at that point whose mean Kane energy is 1 eV or more lies 1.61 eV higher.", "Direct absorption that is under 1 per μm, but can still matter in a thick piece, begins at the least direct gap of 2.10 eV.", "Some polarisation reaches 1 per μm at 2.79 eV, and at 2.93 eV all of them do, a spread of 0.15 eV. The first polarisation lies at 19° from c and the last at 49° from a, 80° apart.", "Up to 9 eV, the mean ε₂, smoothed by 0.1 eV, has peaks of 7.8 at 4.8 eV and 10 at 6.6 eV.", "Light of 589 nm lies above the direct gap, so the index there is the real part of a complex one, which we haven't tested and which can change fast with the wavelength. The mean index rises by 0.1568 from 656 to 486 nm, for an Abbe number of 10.5, which doesn't count, since the crystal absorbs at or near those wavelengths.", "Sunlight (AM1.5G) offers 25.0 mA/cm² above the band gap of 1.61 eV, of which a film 500 nm thick on a mirror, with no reflection at its front, absorbs 4.4 by direct transitions. With only the radiative loss of a perfect absorber with that gap, a film's efficiency would be 5.1%. With so indirect a gap a real film also absorbs with a phonon's help, as silicon does, and could be far more efficient."]}, "run_times": {"this_property": ["HSE06 single point with band energies (8 atoms, 80 k-points, bands at 5 k-points): 22 s on 16 vCPUs (AMD EPYC).", "r²SCAN+rVV10 single point with independent-particle optics (8 atoms, 96 k-points, 48-point k-mesh for the optics, 109 bands, k·p interpolation between the k-points): 73 s on 4 vCPUs (Intel Xeon).", "r²SCAN+rVV10 single point with independent-particle optics (8 atoms, 96 k-points, 1 k-point for the optics, 30 empty bands): 33 s on 4 vCPUs (Intel Xeon).", "Together these used 13 vCPU-minutes."]}}